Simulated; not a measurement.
{"formula": "Ni13Pt2", "space_group": "P-1", "property": "relaxed structure and formation energy", "method": {"name": "r²SCAN", "program": "dft", "known_error": "On magnetic metals in our tests, it missed measured formation enthalpies by 0.08 eV per atom and volumes by 2% on average. Its competing phases and elements may have used any of our builds. Put on one zero, their energies agreed within 0.13 meV per atom in nine of ten, but about one magnetic run in fifty ended in another state."}, "notes": ["A learned potential took the relaxation's first steps, and DFT finished it. No distortion of lower symmetry was looked for, except any that an order of spins or orbitals brings, so the crystal may be unstable against one.", "The values with spin–orbit coupling rest on a further run, with no atom moved and the spins started along c. All the others leave it out.", "The hull is built from a list of measured and predicted phases of these elements, in the same method. Most of those were relaxed by a learned potential and then loosely by DFT, which in a few left the potential's cell as it was.", "In our tests the cohesive energies of 22 transition metals missed by 0.4 eV per atom on average, and a compound carries its elements' errors in proportion.", "The states at the Fermi level are averaged over about 0.1 eV.", "A label such as Ni1 counts that element's sites, in the structure's order.", "The formation energy is relative to ferromagnetic fcc Ni and fcc Pt.", "Our list of phases has no other structure of this formula, so none was compared.", "r²SCAN can give a metal moments that are too large, or that the real one lacks, and can choose the wrong order."], "values": {"formation_energy_eV_per_atom": 0.043, "energy_above_hull_meV_per_atom": 91, "cohesive_energy_eV_per_atom": 4.75, "band_gap_eV": 0.0, "states_at_fermi_level_per_eV_per_atom": 0.94, "unenhanced_sommerfeld_coefficient_mJ_per_K2_per_mol_of_atoms": 2.22, "density_g_per_cm3": 10.9, "volume_Å3_per_atom": 11.72, "magnetic_order": "ferromagnetic", "kind_of_order_is_decided_in_this_method": true, "net_moment_μB_per_formula_unit": 10.52, "formation_energy_with_spin_orbit_eV_per_atom": 0.043, "band_gap_with_spin_orbit_eV": 0.0, "states_at_fermi_level_with_spin_orbit_per_eV_per_atom": 0.96, "dimensions_of_bonding": 3, "is_polar": false, "nearest_neighbours_Å": {"Ni–Ni": 2.42, "Ni–Pt": 2.48}, "neighbours": {"Ni1 and Ni4": "10 Ni at 2.43 to 2.59 Å and 2 Pt at 2.51 to 2.56 Å [cuboctahedron]", "Ni2": "8 Ni at 2.43 to 2.60 Å and 2 Pt at 2.48 and 2.49 Å", "Ni3": "11 Ni at 2.44 to 2.51 Å and 1 Pt at 2.58 Å [cuboctahedron]", "Ni5": "8 Ni at 2.43 to 2.59 Å and 3 Pt (1 at 2.48, 1 at 2.54 and 1 at 2.58 Å)", "Ni6": "11 Ni at 2.43 to 2.51 Å", "Ni7": "9 Ni at 2.42 to 2.57 Å and 2 Pt at 2.50 and 2.55 Å", "Pt": "11 Ni at 2.48 to 2.58 Å"}, "shortest_distances_of_other_pairs_Å": {"Pt–Pt": 3.61}, "lowest_mixture_of_other_formulas": [{"formula": "Ni3Pt", "space_group": "Pm-3m", "share_of_atoms": 0.533, "formation_energy_eV_per_atom": -0.09, "structure_is_from": "the Materials Project"}, {"formula": "Ni", "share_of_atoms": 0.467}], "energy_above_that_mixture_meV_per_atom": 91}, "structure": {"cell": {"a": 4.33, "b": 6.571, "c": 6.627, "alpha": 73.52, "beta": 76.74, "gamma": 88.96}, "sites": [["Ni", "1a", 0, 0, 0], ["Ni", "2i", 0.0669, 0.1288, 0.305], ["Ni", "2i", 0.1881, 0.3753, 0.9415], ["Ni", "2i", 0.256, 0.5022, 0.2427], ["Ni", "2i", 0.3101, 0.6292, 0.5702], ["Ni", "2i", 0.3763, 0.7498, 0.8726], ["Ni", "2i", 0.4383, 0.8809, 0.1822], ["Pt", "2i", 0.1346, 0.2419, 0.6206]], "relaxed_in": "r²SCAN", "before_relaxation": {"source": "a calculated one from the Alexandria database", "space_group": "P-1", "cell": {"a": 4.373, "b": 6.645, "c": 6.68, "alpha": 73.66, "beta": 76.7, "gamma": 89.17}, "sites": [["Ni", "1a", 0, 0, 0], ["Ni", "2i", 0.0647, 0.1278, 0.3069], ["Ni", "2i", 0.1865, 0.3743, 0.9423], ["Ni", "2i", 0.2575, 0.5026, 0.2427], ["Ni", "2i", 0.3089, 0.6285, 0.5694], ["Ni", "2i", 0.3769, 0.7511, 0.8718], ["Ni", "2i", 0.4369, 0.8805, 0.1832], ["Pt", "2i", 0.136, 0.2426, 0.6203]]}}, "run_times": {"relaxation_and_ground_state": ["The learned potential PET-OMat, first guess at the structure, which DFT may not use (15 atoms): 9 s on 4 vCPUs (AMD EPYC).", "r²SCAN single point, 2 runs (15 atoms, spin-polarised): 53 s (60 k-points) and 6.5 min (560 k-points) on 4 vCPUs (Intel Xeon).", "r²SCAN single point, 3 runs (15 atoms): from 19 s (280 k-points, light settings) to 44 s (560 k-points) on 16 vCPUs (AMD EPYC), summing to 92 s.", "r²SCAN relaxation, 2 runs (15 atoms, spin-polarised): 63 s (240 k-points, 5 steps) and 2.1 min (560 k-points, 4 steps) on 16 vCPUs (AMD EPYC).", "r²SCAN relaxation (15 atoms, 240 k-points, 6 steps): 5.5 min on 4 vCPUs (AMD EPYC 7R43).", "r²SCAN single point, with its SCF unconverged, 6 runs (15 atoms, 280 k-points, spin-polarised, light settings): 11 to 32 min each on 4 vCPUs, summing to 2.4 h.", "r²SCAN single point, with its SCF unconverged (15 atoms, 280 k-points, spin-polarised, light settings): 11 min on 16 vCPUs (AMD EPYC).", "r²SCAN single point, 6 runs (15 atoms, 280 k-points, spin-polarised, light settings): 2.5 to 6.5 min each on 32 vCPUs, summing to 22 min.", "r²SCAN single point, 4 runs (15 atoms, 280 k-points, spin-polarised, light settings): 87 s to 2.0 min each on 16 vCPUs (AMD EPYC), summing to 7.3 min.", "r²SCAN single point (15 atoms, 280 k-points, spin-polarised, light settings): 3.0 min on one H100 GPU.", "r²SCAN single point with band energies, 3 runs (15 atoms, 560 k-points, spin-polarised): from 88 s (bands at 211 k-points) to 2.1 min (bands at 212 k-points) on 16 vCPUs (AMD EPYC), summing to 5.1 min.", "r²SCAN single point with density of states (15 atoms, 112 k-points, 896-point k-mesh for the density of states, spin-polarised): 27 s on 16 vCPUs (AMD EPYC).", "r²SCAN+SOC single point with density of states (15 atoms, 112 k-points, 896-point k-mesh for the density of states): 14 min on 16 vCPUs (AMD EPYC).", "Together these used 33 vCPU-hours and 3.0 min of an H100."]}}